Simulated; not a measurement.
{"formula": "CsMgGaBr4", "space_group": "P2_1/m", "property": "band gap", "method": {"name": "HSE06, without phonons or spin–orbit coupling, but for the values that name the coupling", "program": "dft", "known_error": "In our tests on 31 oxides and halides of Zn, Cd, Ga, In, Ge, Sn or Sb, HSE06's gap was nearly always narrower than the measured one, by 0.55 eV on average."}, "notes": ["HSE06's band edges were sought on its k-mesh, at points where the ground state's bands lie at or near their edges, and where its own levels pointed to a narrower gap. So a place that symmetry doesn't fix is usually taken from those bands, and is only rough.", "Coordinates of k are in the reciprocal axes of the conventional cell."], "caution": "The crystal's structure or ground state is in some doubt; see the notes after the results.", "structure": {"cell": {"a": 6.316, "b": 7.592, "c": 10.781, "beta": 114.34}, "sites": [["Cs", "2e", 0.1845, 0.25, 0.4156], ["Mg", "2e", 0.6908, 0.25, 0.805], ["Ga", "2e", 0.3797, 0.25, 1.0309], ["Br", "2e", 0.8485, 0.25, 0.6306], ["Br", "2e", 0.9347, 0.25, 0.0543], ["Br", "4f", 0.5669, 0.0156, 0.2541]], "relaxed_in": "r²SCAN+rVV10", "starting_structure": "a calculated one from the Alexandria database"}, "values": {"band_gap_eV": 3.91, "gap_type": "direct", "valence_top_at": "near k = (0.49, 0.22, 0.02)", "conduction_bottom_at": "near k = (0.49, 0.22, 0.02)", "least_direct_gap_eV": 3.91, "band_gap_with_spin_orbit_eV": 3.89}, "ground_state": {"method": "r²SCAN+rVV10", "program": "dft", "energy_above_hull_meV_per_atom": 109, "band_gap_eV": 3.42, "magnetic_order": "none"}, "notes_on_the_results": {"notes": ["The valence bands are as high at the zone-boundary point k = (0.5, 0, 0), to within 0.01 eV.", "The gap with spin–orbit coupling is HSE06's, less the 0.02 eV that the coupling takes from the gap in r²SCAN on this structure.", "The remaining notes are on the crystal's structure and ground state.", "The crystal's relaxation moved far from the starting structure."]}, "run_times": {"this_property": ["HSE06 single point with band energies (14 atoms, 12 k-points, bands at 6 k-points): 25 s on 16 vCPUs (Intel Xeon).", "r²SCAN single point (14 atoms, 24 k-points): 7 s on 4 vCPUs (AMD EPYC).", "r²SCAN single point (14 atoms, 90 k-points): 4 s on 16 vCPUs (AMD EPYC).", "r²SCAN single point with band energies, 3 runs (14 atoms, 24 k-points): from 10 s (bands at 81 k-points) to 15 s (bands at 39 k-points) on 16 vCPUs (Intel Xeon), summing to 35 s.", "r²SCAN+SOC single point with band energies (14 atoms, 24 k-points, with a search for the band edges over many further k-points): 30 s on 16 vCPUs (Intel Xeon).", "Together these used 26 vCPU-minutes.", "Of these, the runs added for a study of the band edges with spin–orbit coupling (methods run: r²SCAN, r²SCAN+SOC) used 19 vCPU-minutes.", "A calculation may also rest on runs that weren't added for it."]}}